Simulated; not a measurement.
{"formula": "NaCu3V4O12", "space_group": "Im-3", "property": "optical response and colour of a metal", "method": {"name": "r²SCAN", "program": "dft", "known_error": "In our tests on 21 metals, its reflectance near 633 nm missed the measured one by 4 percentage points in the median, but by 19 to 28 in copper, TiN and AuAl₂, and in an earlier test by 38 in VN."}, "notes": ["The spectrum is that of independent particles, without local fields or spin–orbit coupling. The free electrons' damping isn't calculated, but taken as 0.1 eV. The transitions between bands are smeared by 0.1 eV, and their lifetimes, which would smooth peaks and dips, are left out.", "A reflectance is a flat surface's at normal incidence, and the colour is that of its mirror reflection in daylight. They and ε are means over polarisations. The film is free-standing and has that mean ε, and the sunlight is AM1.5G. The sphere is far smaller than the wavelength, and a value for a range is a mean over photon energy. The dip is the lowest clear local minimum from 390 to 750 nm, and its place is only rough.", "These are the figures of the magnetic order that is given, and can change much with that order. The plasma energy and colour can be far off if the moments are false.", "The lowest plasmon is taken as the first energy at which ε₁ rises through zero with an ε₂ under 2, or under 5 if that zero is sharp. The strongest peak of energy loss can lie far higher. Over 8 eV ε₁ often grazes zero, so the plasmon can be many eV wide, and another zero could have counted. Its energy hasn't been tested against measurement.", "The remaining notes are on the crystal's structure and ground state.", "r²SCAN binds monovalent Cu in oxides too weakly against divalent Cu and the metal, by about 0.1 eV for each Cu atom in our test against measurement. So it makes Cu₂O unstable against CuO and Cu, though the real one is stable.", "Without a U, r²SCAN can turn an insulating oxide or halide with moments into a metal.", "r²SCAN can give a metal moments that are too large, or that the real one lacks, and can choose the wrong order."], "values": {"unscreened_plasma_energy_of_free_electrons_eV": 2.23, "lowest_plasmon_eV": 11.38, "interband_onset_eV": null, "reflectance_percent": {"450 nm": 28, "550 nm": 31, "633 nm": 32, "650 nm": 33}, "permittivity_at_633_nm": {"ε1": 4.8, "ε2": 8.0}, "dip_in_reflectance": {"wavelength_nm": 510, "reflectance_percent": 26}, "interband_ε2": {"0.5 eV": 26, "0.75 eV": 14, "1 eV": 9.5, "1.25 eV": 6.5, "1.5 eV": 5.5, "2 eV": 7.8, "3 eV": 6.3, "5 eV": 5.2}, "colour_CIELAB": {"L*": 61, "a*": 3, "b*": 3, "C*": 4}, "sunlight_absorbed_by_an_opaque_piece_percent": 66, "daylight_through_a_10_nm_film_percent": 51, "absorption_of_a_small_sphere_in_water_um2_per_um3": {"400 to 700 nm": 15, "700 to 1350 nm": 9.6}, "mean_interband_ε2_from_800_to_2500_nm": 11}, "structure": {"cell": {"a": 7.222}, "sites": [["Na", "2a", 0, 0, 0], ["Cu", "6b", 0, 0.5, 0.5], ["V", "8c", 0.25, 0.25, 0.25], ["O", "24g", 0, 0.186, 0.3028]], "relaxed_in": "r²SCAN", "starting_structure": "a calculated one from the Materials Cloud three-dimensional crystals database, as copied in the data set Massive Atomic Diversity"}, "ground_state": {"method": "r²SCAN", "program": "dft", "energy_above_hull_meV_per_atom": 33, "magnetic_order": "ferrimagnetic"}, "notes_on_the_results": {"notes": ["The mean ε₁ first rises through zero at 1.05 eV, but with an ε₂ of 9.3 that is too damped to count as a plasmon. The lowest zero that is sharp, or has little loss, is the plasmon at 11.38 eV.", "Up to 8 eV, the mean ε₂ of the transitions between bands has a local peak of 8.3 at 1.9 eV. It is already over 1 at 0.3 eV, the lowest energy that is looked at, so no onset is given. A clear window, in which it stays under 1 just above the plasmon, is looked for only where the plasmon lies under 5 eV.", "Between 0.5 and 5 eV, a small sphere of it in water absorbs with its most prominent peak at 1.20 eV, where its cross-section for each volume is 12 μm² per μm³ and ε is 1.5 + 7.3i. By 5 eV that cross-section has risen further, to 55. The sphere's plasmon needs ε₁ near −3.5 and a small ε₂."]}, "run_times": {"this_property": ["r²SCAN single point with independent-particle optics (20 atoms, 8×8×8 k-mesh, 85 empty bands, spin-polarised): 11 min on 16 vCPUs (AMD EPYC)."]}}